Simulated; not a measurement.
{"series": "A free film of rutile (P4₂/mnm) TiO2 with (110) faces, 4 layers of cations thick, bare", "what_changes": "the strain", "about": "These values are gathered from the members' own records, and the series may have further members that aren't given here. A pair of members is compared in the methods that have both. The methods disagree on it if two put it in opposite orders, each by more than any stated margin, and it's otherwise too close to tell if one is within that margin. Signs are counted likewise. A percentage is null where the mean size is within the margin. Agreement between methods doesn't show that they're right.", "quantities": [{"quantity": "the mean surface energy of its two faces, in J/m²", "methods_and_checks": ["Single points, in VASP unless another code is named, on r²SCAN+rVV10 structures that the learned potential PET-MAD searched, at 0 K with static nuclei. One-shot HSE06 is HSE06's energy and levels on r²SCAN+rVV10's orbitals, without self-consistency. r²SCAN+rVV10's bare surface energies, as means over Wulff shapes, against 17 measured on oxides, nearly all by calorimetry on powders: 28% off on average (our mark is 25%), and 7 are too large in size; the changes between them are 79% off (mark 50%), and 37 of 49 go the right way. This missed our marks. The measurements disagree too: monoclinic ZrO2 has 3.45 J/m² by its heat of solution (Radha et al., 2009), and 1.93 by that of adsorbing water (Drazin and Castro, 2015). r²SCAN+rVV10's shifts of the outer atoms, against 18 from diffraction on TiO2, Al2O3, MgO and ZnO: 64% off on average (our mark is 40%), and 12 are too large in size; 16 of 18 have the right sign. This missed our marks. A search with twice the effort, from another seed, found a lower form, by over 0.02 J/m², in 0 of 40 bare films that keep their phase. The largest gain was 0.00 J/m², or 0% of their mean surface energy. The records give the forms so found, but a film with no such start may have missed as much."], "members": [{"member": "at -2% biaxial strain", "r²SCAN+rVV10": 0.757, "r²SCAN": 0.505, "PBEsol": 0.438, "LDA": 0.718, "one-shot HSE06": 0.378, "HSE06": 0.393}, {"member": "at its crystal's own lattice", "r²SCAN+rVV10": 0.834, "r²SCAN": 0.597, "PBEsol": 0.523, "LDA": 0.771, "one-shot HSE06": 0.463, "HSE06": 0.478}, {"member": "at +2% biaxial strain", "r²SCAN+rVV10": 0.844, "r²SCAN": 0.62, "PBEsol": 0.539, "LDA": 0.755, "one-shot HSE06": 0.471, "HSE06": 0.489}, {"member": "with its lattice free", "r²SCAN+rVV10": 0.821, "r²SCAN": 0.591, "PBEsol": 0.508, "LDA": 0.726, "one-shot HSE06": 0.443, "HSE06": 0.459}], "agreement": {"margin": 0.02, "all methods": {"on_each_member's_sign": {"agree": 4, "disagree": 0}, "on_each_pair's_order": {"agree": 3, "disagree": 0, "too_close_to_tell": 3}}, "r²SCAN against r²SCAN+rVV10": {"on_each_member's_sign": {"agree": 4, "disagree": 0}, "on_each_pair's_order": {"agree": 4, "disagree": 0, "too_close_to_tell": 2}, "mean_difference": -0.236, "mean_absolute_difference_as_percent_of_the_mean_size": 29.0, "mean_absolute_difference_in_changes_between_members_as_percent_of_their_mean_size": 33.2}, "PBEsol against r²SCAN+rVV10": {"on_each_member's_sign": {"agree": 4, "disagree": 0}, "on_each_pair's_order": {"agree": 4, "disagree": 0, "too_close_to_tell": 2}, "mean_difference": -0.312, "mean_absolute_difference_as_percent_of_the_mean_size": 38.3, "mean_absolute_difference_in_changes_between_members_as_percent_of_their_mean_size": 16.1}, "LDA against r²SCAN+rVV10": {"on_each_member's_sign": {"agree": 4, "disagree": 0}, "on_each_pair's_order": {"agree": 3, "disagree": 0, "too_close_to_tell": 3}, "mean_difference": -0.0715, "mean_absolute_difference_as_percent_of_the_mean_size": 8.8, "mean_absolute_difference_in_changes_between_members_as_percent_of_their_mean_size": 70.8}, "one-shot HSE06 against r²SCAN+rVV10": {"on_each_member's_sign": {"agree": 4, "disagree": 0}, "on_each_pair's_order": {"agree": 4, "disagree": 0, "too_close_to_tell": 2}, "mean_difference": -0.375, "mean_absolute_difference_as_percent_of_the_mean_size": 46.1, "mean_absolute_difference_in_changes_between_members_as_percent_of_their_mean_size": 10.6}, "HSE06 against r²SCAN+rVV10": {"on_each_member's_sign": {"agree": 4, "disagree": 0}, "on_each_pair's_order": {"agree": 4, "disagree": 0, "too_close_to_tell": 2}, "mean_difference": -0.359, "mean_absolute_difference_as_percent_of_the_mean_size": 44.1, "mean_absolute_difference_in_changes_between_members_as_percent_of_their_mean_size": 12.0}}}, {"quantity": "the film's energy over the compound's usual crystal, in meV per cation", "methods_and_checks": ["Single points, in VASP unless another code is named, on r²SCAN+rVV10 structures that the learned potential PET-MAD searched, at 0 K with static nuclei. One-shot HSE06 is HSE06's energy and levels on r²SCAN+rVV10's orbitals, without self-consistency. r²SCAN+rVV10's bare surface energies, as means over Wulff shapes, against 17 measured on oxides, nearly all by calorimetry on powders: 28% off on average (our mark is 25%), and 7 are too large in size; the changes between them are 79% off (mark 50%), and 37 of 49 go the right way. This missed our marks. The measurements disagree too: monoclinic ZrO2 has 3.45 J/m² by its heat of solution (Radha et al., 2009), and 1.93 by that of adsorbing water (Drazin and Castro, 2015). r²SCAN+rVV10's shifts of the outer atoms, against 18 from diffraction on TiO2, Al2O3, MgO and ZnO: 64% off on average (our mark is 40%), and 12 are too large in size; 16 of 18 have the right sign. This missed our marks. A search with twice the effort, from another seed, found a lower form, by over 0.02 J/m², in 0 of 40 bare films that keep their phase. The largest gain was 0.00 J/m², or 0% of their mean surface energy. The records give the forms so found, but a film with no such start may have missed as much."], "members": [{"member": "at -2% biaxial strain", "r²SCAN+rVV10": 268.2, "r²SCAN": 204.8, "PBEsol": 169.4, "LDA": 210.7, "one-shot HSE06": 150.5, "HSE06": 155.8}, {"member": "at its crystal's own lattice", "r²SCAN+rVV10": 248.9, "r²SCAN": 178.2, "PBEsol": 156.2, "LDA": 230.0, "one-shot HSE06": 138.1, "HSE06": 142.5}, {"member": "at +2% biaxial strain", "r²SCAN+rVV10": 310.2, "r²SCAN": 232.0, "PBEsol": 217.6, "LDA": 322.2, "one-shot HSE06": 204.0, "HSE06": 208.4}, {"member": "with its lattice free", "r²SCAN+rVV10": 245.1, "r²SCAN": 176.5, "PBEsol": 151.7, "LDA": 216.8, "one-shot HSE06": 132.2, "HSE06": 137.0}], "agreement": {"margin": 3.0, "all methods": {"on_each_member's_sign": {"agree": 4, "disagree": 0}, "on_each_pair's_order": {"agree": 3, "disagree": 2, "too_close_to_tell": 1}}, "r²SCAN against r²SCAN+rVV10": {"on_each_member's_sign": {"agree": 4, "disagree": 0}, "on_each_pair's_order": {"agree": 5, "disagree": 0, "too_close_to_tell": 1}, "mean_difference": -70.2, "mean_absolute_difference_as_percent_of_the_mean_size": 26.2, "mean_absolute_difference_in_changes_between_members_as_percent_of_their_mean_size": 21.7}, "PBEsol against r²SCAN+rVV10": {"on_each_member's_sign": {"agree": 4, "disagree": 0}, "on_each_pair's_order": {"agree": 6, "disagree": 0}, "mean_difference": -94.4, "mean_absolute_difference_as_percent_of_the_mean_size": 35.2, "mean_absolute_difference_in_changes_between_members_as_percent_of_their_mean_size": 9.0}, "LDA against r²SCAN+rVV10": {"on_each_member's_sign": {"agree": 4, "disagree": 0}, "on_each_pair's_order": {"agree": 4, "disagree": 2}, "mean_difference": -23.2, "mean_absolute_difference_as_percent_of_the_mean_size": 10.9, "mean_absolute_difference_in_changes_between_members_as_percent_of_their_mean_size": 101.5}, "one-shot HSE06 against r²SCAN+rVV10": {"on_each_member's_sign": {"agree": 4, "disagree": 0}, "on_each_pair's_order": {"agree": 6, "disagree": 0}, "mean_difference": -112.0, "mean_absolute_difference_as_percent_of_the_mean_size": 41.7, "mean_absolute_difference_in_changes_between_members_as_percent_of_their_mean_size": 17.1}, "HSE06 against r²SCAN+rVV10": {"on_each_member's_sign": {"agree": 4, "disagree": 0}, "on_each_pair's_order": {"agree": 6, "disagree": 0}, "mean_difference": -107.0, "mean_absolute_difference_as_percent_of_the_mean_size": 40.0, "mean_absolute_difference_in_changes_between_members_as_percent_of_their_mean_size": 15.6}}}, {"quantity": "the film's gap, in eV", "methods_and_checks": ["Single points, in VASP unless another code is named, on r²SCAN+rVV10 structures that the learned potential PET-MAD searched, at 0 K with static nuclei. One-shot HSE06 is HSE06's energy and levels on r²SCAN+rVV10's orbitals, without self-consistency. The crystals' ionisation energies in HSE06, one-shot or self-consistent, against 9 from photoemission on oxides and GaN: 7% off on average (our mark is 10%), and 3 are too large in size; the changes between them are 71% off (mark 50%), and 24 of 27 go the right way. This missed our marks. A search with twice the effort, from another seed, found a lower form, by over 0.02 J/m², in 0 of 40 bare films that keep their phase. The largest gain was 0.00 J/m², or 0% of their mean surface energy. The records give the forms so found, but a film with no such start may have missed as much. One-shot gaps are wider than self-consistent ones by 10% in TiO2, 32% in CeO2, and within 5% of them in our other compounds that had both."], "members": [{"member": "at -2% biaxial strain", "r²SCAN+rVV10": 2.54, "one-shot HSE06": 4.15, "HSE06": 3.74}, {"member": "at its crystal's own lattice", "r²SCAN+rVV10": 2.47, "one-shot HSE06": 4.07, "HSE06": 3.65}, {"member": "at +2% biaxial strain", "r²SCAN+rVV10": 2.63, "one-shot HSE06": 4.21, "HSE06": 3.8}, {"member": "with its lattice free", "r²SCAN+rVV10": 2.5, "one-shot HSE06": 4.11, "HSE06": 3.69}], "agreement": {"margin": 0.05, "all methods": {"on_each_member's_sign": {"agree": 4, "disagree": 0}, "on_each_pair's_order": {"agree": 4, "disagree": 0, "too_close_to_tell": 2}}, "one-shot HSE06 against r²SCAN+rVV10": {"on_each_member's_sign": {"agree": 4, "disagree": 0}, "on_each_pair's_order": {"agree": 4, "disagree": 0, "too_close_to_tell": 2}, "mean_difference": 1.6, "mean_absolute_difference_as_percent_of_the_mean_size": 63.1, "mean_absolute_difference_in_changes_between_members_as_percent_of_their_mean_size": 19.2}, "HSE06 against r²SCAN+rVV10": {"on_each_member's_sign": {"agree": 4, "disagree": 0}, "on_each_pair's_order": {"agree": 4, "disagree": 0, "too_close_to_tell": 2}, "mean_difference": 1.19, "mean_absolute_difference_as_percent_of_the_mean_size": 46.7, "mean_absolute_difference_in_changes_between_members_as_percent_of_their_mean_size": 19.2}}}, {"quantity": "the crystal's ionisation energy through the film's faces, as their mean, in eV", "methods_and_checks": ["Single points, in VASP unless another code is named, on r²SCAN+rVV10 structures that the learned potential PET-MAD searched, at 0 K with static nuclei. One-shot HSE06 is HSE06's energy and levels on r²SCAN+rVV10's orbitals, without self-consistency. The crystals' ionisation energies in HSE06, one-shot or self-consistent, against 9 from photoemission on oxides and GaN: 7% off on average (our mark is 10%), and 3 are too large in size; the changes between them are 71% off (mark 50%), and 24 of 27 go the right way. This missed our marks. A search with twice the effort, from another seed, found a lower form, by over 0.02 J/m², in 0 of 40 bare films that keep their phase. The largest gain was 0.00 J/m², or 0% of their mean surface energy. The records give the forms so found, but a film with no such start may have missed as much. One-shot gaps are wider than self-consistent ones by 10% in TiO2, 32% in CeO2, and within 5% of them in our other compounds that had both."], "members": [{"member": "at -2% biaxial strain", "r²SCAN+rVV10": 7.65, "one-shot HSE06": 8.33, "HSE06": 8.41}, {"member": "at its crystal's own lattice", "r²SCAN+rVV10": 7.47, "one-shot HSE06": 8.15, "HSE06": 8.21}, {"member": "at +2% biaxial strain", "r²SCAN+rVV10": 7.21, "one-shot HSE06": 7.9, "HSE06": 7.93}, {"member": "with its lattice free", "r²SCAN+rVV10": 7.46, "one-shot HSE06": 8.15, "HSE06": 8.2}], "agreement": {"margin": 0.05, "all methods": {"on_each_member's_sign": {"agree": 4, "disagree": 0}, "on_each_pair's_order": {"agree": 5, "disagree": 0, "too_close_to_tell": 1}}, "one-shot HSE06 against r²SCAN+rVV10": {"on_each_member's_sign": {"agree": 4, "disagree": 0}, "on_each_pair's_order": {"agree": 5, "disagree": 0, "too_close_to_tell": 1}, "mean_difference": 0.685, "mean_absolute_difference_as_percent_of_the_mean_size": 9.2, "mean_absolute_difference_in_changes_between_members_as_percent_of_their_mean_size": 3.0}, "HSE06 against r²SCAN+rVV10": {"on_each_member's_sign": {"agree": 4, "disagree": 0}, "on_each_pair's_order": {"agree": 5, "disagree": 0, "too_close_to_tell": 1}, "mean_difference": 0.74, "mean_absolute_difference_as_percent_of_the_mean_size": 9.9, "mean_absolute_difference_in_changes_between_members_as_percent_of_their_mean_size": 9.0}}}, {"quantity": "the mean surface stress, in N/m", "methods_and_checks": ["Single points, in VASP unless another code is named, on r²SCAN+rVV10 structures that the learned potential PET-MAD searched, at 0 K with static nuclei. One-shot HSE06 is HSE06's energy and levels on r²SCAN+rVV10's orbitals, without self-consistency. It hasn't been checked against measurements. A search with twice the effort, from another seed, found a lower form, by over 0.02 J/m², in 0 of 40 bare films that keep their phase. The largest gain was 0.00 J/m², or 0% of their mean surface energy. The records give the forms so found, but a film with no such start may have missed as much."], "members": [{"member": "at -2% biaxial strain", "r²SCAN+rVV10": 3.61}, {"member": "at its crystal's own lattice", "r²SCAN+rVV10": 1.91}, {"member": "at +2% biaxial strain", "r²SCAN+rVV10": -0.05}]}]}